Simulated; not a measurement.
{"formula": "CaAsSe3", "space_group": "P1", "property": "band gap", "method": {"name": "HSE06, without phonons or spin–orbit coupling, but for the values that name the coupling", "program": "dft", "known_error": "In our tests on 150 semiconductors to which it gave 1 to 4 eV, HSE06 missed the measured gap by 0.3 eV on average, and was up to about 1 eV too narrow in ionic ones."}, "notes": ["HSE06's band edges were sought on its k-mesh, at points where the ground state's bands lie at or near their edges, and where its own levels pointed to a narrower gap. So a place that symmetry doesn't fix is usually taken from those bands, and is only rough.", "Coordinates of k are in the reciprocal axes of the conventional cell."], "structure": {"cell": {"a": 5.851, "b": 5.846, "c": 8.294, "alpha": 104.53, "beta": 100.52, "gamma": 99.74}, "sites": [["Ca", "1a", 0, 0, 0], ["Ca", "1a", 0.492, 0.8802, 0.5291], ["As", "1a", 0.4152, 0.4312, 0.9728], ["As", "1a", 0.9693, 0.3947, 0.5522], ["Se", "1a", 0.0335, 0.0254, 0.6094], ["Se", "1a", 0.1648, 0.419, 0.3241], ["Se", "1a", 0.2906, 0.6885, 0.7977], ["Se", "1a", 0.4475, 0.0943, 0.2579], ["Se", "1a", 0.6892, 0.764, 0.1943], ["Se", "1a", 0.7126, 0.2936, 0.8449]], "relaxed_in": "r²SCAN+rVV10", "starting_structure": "a calculated one from the Open Quantum Materials Database"}, "values": {"band_gap_eV": 1.67, "gap_type": "indirect", "valence_top_at": "near k = (−0.43, 0.14, 0.47)", "conduction_bottom_at": "zone-boundary point k = (0, 0.5, −0.5)", "least_direct_gap_eV": 1.82, "least_direct_gap_at": "zone-boundary point k = (0, 0.5, −0.5)", "band_gap_with_spin_orbit_eV": 1.62}, "ground_state": {"method": "r²SCAN+rVV10", "program": "dft", "energy_above_hull_meV_per_atom": 107, "band_gap_eV": 1.27, "magnetic_order": "none"}, "notes_on_the_results": {"notes": ["The gap with spin–orbit coupling is HSE06's, less the 0.05 eV that the coupling takes from the gap in r²SCAN on this structure.", "The remaining notes are on the crystal's structure and ground state.", "Another structure of this formula, one built by analogy with a form of CaPSe₃, in space group P2_1/c, lies 37 meV per atom below the crystal."]}, "run_times": {"this_property": ["HSE06 single point with band energies (10 atoms, 75 k-points, bands at 9 k-points): 35 s on 32 vCPUs (AMD EPYC).", "r²SCAN single point (10 atoms, 45 k-points): 17 s on 4 vCPUs (AMD EPYC).", "r²SCAN single point (10 atoms, 160 k-points): 15 s on 16 vCPUs (AMD EPYC).", "r²SCAN single point with band energies, 2 runs (10 atoms, 45 k-points): 13 s (bands at 61 k-points) and 22 s (bands at 181 k-points) on 16 vCPUs (AMD EPYC).", "r²SCAN single point with band energies, 2 runs (10 atoms, 45 k-points): 19 s (bands at 15 k-points) and 27 s (bands at 30 k-points) on 4 vCPUs (AMD EPYC).", "r²SCAN+SOC single point with band energies (10 atoms, 45 k-points, with a search for the band edges over many further k-points): 92 s on 16 vCPUs (AMD EPYC).", "Together these used 61 vCPU-minutes.", "Of these, the runs added for a study of the band edges with spin–orbit coupling (methods run: r²SCAN, r²SCAN+SOC) used 42 vCPU-minutes.", "A calculation may also rest on runs that weren't added for it."]}}